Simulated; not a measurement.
{"formula": "ZnBeS2", "space_group": "I-42d", "property": "phonon spectrum", "method": {"name": "harmonic phonons by finite displacements in r²SCAN", "program": "The DFT code for the forces and phonopy 4.13 for the interpolation, with our own scripts for the force constants and sums", "known_error": "In our tests of r²SCAN on insulators without moments, the highest optical frequency at Γ, without any longitudinal shift, was typically 1.3% from the measured one (91 crystals) and the entropy at 298 K 1.2% (62), with nine in ten within about 6 and 4%, but one soft polar mode was 30% too low."}, "notes": ["The force constants are from frozen waves at 10 distinct wavevectors, on a superlattice that is at least 14 Å across.", "The LO–TO splitting is from Born charges and ε∞ found by perturbation theory with r²SCAN.", "The optical frequencies at Γ are without the shift of the longitudinal modes.", "The sums over the modes are given whether or not the crystal survives to each temperature, and leave out anharmonicity and thermal expansion.", "An instability between the calculated wavevectors could be missed, as could a weak one to a uniform strain.", "The Debye temperature is that of a Debye spectrum with the same mean frequency, and can lie far from the usual one, which rests on the sound waves.", "The dispersion's lines are in the reciprocal axes of the conventional cell, and run from Γ up to the wave that doubles the primitive cell. A point with * is interpolated, which is least sure for the lowest branches, and can make a real mode imaginary. At ζ = 0 the longitudinal modes have their shift for that direction.", "Wavevectors q are in the reciprocal axes of the conventional cell.", "The remaining notes are on the crystal's structure and ground state.", "The gap in r²SCAN is typically 20 to 30% too narrow, by our tests."], "values": {"has_imaginary_modes": false, "highest_frequency_cm-1": 595, "optical_frequencies_at_gamma_cm-1": [117, 117, 140, 166, 211, 211, 298, 298, 318, 318, 320, 321, 338, 344, 350, 490, 490, 513, 535, 535, 557], "highest_longitudinal_frequency_at_gamma_cm-1": 595, "frequencies_at_zone_boundary_cm-1": {"q = (1/2, 1/2, 0)": [90, 90, 99, 99, 120, 120, 194, 194, 249, 249, 293, 293, 312, 312, 332, 332, 358, 358, 509, 509, 528, 528, 560, 560], "q = (1/2, 0, 1/2)": [91, 104, 110, 127, 128, 146, 192, 213, 232, 251, 287, 290, 301, 322, 338, 342, 344, 349, 491, 509, 529, 532, 535, 584], "q = (0, 0, 1)": [93, 93, 108, 108, 121, 121, 199, 199, 239, 239, 291, 291, 313, 313, 326, 326, 352, 352, 485, 485, 565, 565, 571, 571]}, "dispersion_cm-1": {"(ζ, 0, 0)": {"ζ = 0": [0, 0, 0, 117, 118, 139, 166, 211, 224, 298, 305, 318, 320, 321, 323, 338, 344, 350, 490, 493, 513, 535, 557, 595], "ζ = 1/4*": [58, 66, 96, 119, 123, 136, 172, 212, 215, 280, 300, 308, 311, 328, 332, 341, 345, 345, 489, 505, 510, 539, 544, 592], "ζ = 1/2": [90, 102, 106, 120, 140, 152, 185, 213, 221, 265, 290, 293, 300, 320, 333, 339, 345, 352, 491, 506, 529, 533, 538, 586], "ζ = 3/4*": [93, 103, 104, 121, 123, 136, 196, 205, 242, 250, 284, 291, 307, 312, 329, 330, 347, 354, 487, 496, 550, 554, 554, 577], "ζ = 1": [93, 93, 108, 108, 121, 121, 199, 199, 239, 239, 291, 291, 313, 313, 326, 326, 352, 352, 485, 485, 565, 565, 571, 571]}, "(ζ, ζ, 0)": {"ζ = 0": [0, 0, 0, 117, 118, 139, 166, 211, 224, 298, 305, 318, 320, 321, 323, 338, 344, 350, 490, 493, 513, 535, 557, 595], "ζ = 1/8*": [36, 48, 76, 116, 123, 137, 169, 214, 217, 289, 299, 311, 314, 324, 330, 340, 345, 351, 493, 495, 512, 535, 550, 593], "ζ = 1/4": [67, 84, 108, 118, 130, 135, 177, 207, 216, 274, 289, 300, 307, 325, 331, 344, 349, 354, 498, 504, 512, 536, 542, 586], "ζ = 3/8*": [88, 92, 108, 111, 116, 128, 184, 209, 225, 263, 293, 293, 304, 316, 332, 343, 353, 358, 503, 512, 518, 532, 549, 573], "ζ = 1/2": [90, 90, 99, 99, 120, 120, 194, 194, 249, 249, 293, 293, 312, 312, 332, 332, 358, 358, 509, 509, 528, 528, 560, 560]}, "(0, 0, ζ)": {"ζ = 0": [0, 0, 0, 117, 117, 139, 175, 211, 211, 298, 298, 318, 318, 320, 321, 344, 350, 351, 490, 490, 535, 535, 557, 583], "ζ = 1/4*": [35, 35, 49, 116, 116, 138, 176, 210, 210, 297, 297, 317, 317, 318, 320, 335, 351, 354, 489, 489, 539, 539, 558, 583], "ζ = 1/2": [66, 66, 90, 112, 112, 133, 183, 206, 206, 294, 294, 303, 316, 316, 322, 328, 350, 356, 487, 487, 550, 550, 561, 580], "ζ = 3/4*": [86, 86, 109, 109, 112, 127, 201, 201, 204, 274, 292, 292, 314, 314, 324, 327, 351, 354, 486, 486, 561, 561, 566, 576], "ζ = 1": [93, 93, 108, 108, 121, 121, 199, 199, 239, 239, 291, 291, 313, 313, 326, 326, 352, 352, 485, 485, 565, 565, 571, 571]}}, "density_of_states": {"bin_width_cm-1": 40, "percent_of_modes": [0, 2, 14, 8, 5, 7, 5, 16, 18, 0, 0, 0, 9, 11, 5]}, "mean_frequency_cm-1": 305, "mean_frequency_by_element_cm-1": {"Zn": 156, "Be": 486, "S": 288}, "debye_temperature_of_the_mean_frequency_K": 585, "widest_gap_cm-1": 126, "branch_groups": [{"branches": 6, "range_cm-1": [0, 152], "kinetic_energy_percent": {"Zn": 73, "S": 24}}, {"branches": 12, "range_cm-1": [166, 359], "kinetic_energy_percent": {"S": 81, "Zn": 13}}, {"branches": 6, "range_cm-1": [485, 595], "kinetic_energy_percent": {"Be": 85, "S": 14}}], "zero_point_energy_meV_per_atom": 56.7, "vibrational_free_energy_meV_per_atom": {"50 K": 56, "100 K": 55, "200 K": 44, "298 K": 26, "600 K": -69, "1000 K": -252}, "vibrational_entropy_J_per_K_mol_atoms": {"50 K": 1.4, "100 K": 5.5, "200 K": 14.4, "298 K": 21.9, "600 K": 37.5, "1000 K": 49.8}, "isochoric_heat_capacity_J_per_K_mol_atoms": {"50 K": 3.4, "100 K": 9.0, "200 K": 16.8, "298 K": 20.4, "600 K": 23.6, "1000 K": 24.4}, "isochoric_specific_heat_at_298_K_J_per_g_K": 0.589, "mean_on_site_force_constant_N_per_m": {"Zn": 121, "Be": 133, "S": 177}, "rms_displacement_along_one_axis_at_298_K_Å": {"Zn": 0.093, "Be": 0.091, "S": 0.079}, "rms_displacement_along_one_axis_at_0_K_Å": {"Zn": 0.045, "Be": 0.067, "S": 0.047}, "rms_displacement_by_axis_at_298_K_Å": {"Zn": {"c": 0.096, "perpendicular to c": 0.091}, "Be": {"c": 0.091, "perpendicular to c": 0.091}, "S": {"c": 0.08, "perpendicular to c": 0.078}}}, "structure": {"cell": {"a": 5.152, "c": 10.127}, "sites": [["Zn", "4a", 0, 0, 0], ["Be", "4b", 0, 0, 0.5], ["S", "8d", 0.284, 0.25, 0.125]], "relaxed_in": "r²SCAN", "starting_structure": "a calculated one from the Alexandria database"}, "ground_state": {"method": "r²SCAN", "program": "dft", "energy_above_hull_meV_per_atom": 13, "magnetic_order": "none"}, "notes_on_the_results": {"notes": ["The zone's boundary is listed only where a wave doubles the cell. The softest mode there has 76% of its kinetic energy on Zn and 23% on S. Zn moves furthest."]}, "run_times": {"this_property": ["r²SCAN single point, 31 runs: from 7 s (8 atoms, 128 k-points) to 29 s (16 atoms, 64 k-points) on 4 vCPUs (AMD EPYC), summing to 9.8 min.", "r²SCAN single point, 38 runs (32 atoms, 32 k-points): 12 to 19 s each on 16 vCPUs (AMD EPYC), summing to 9.2 min.", "r²SCAN DFPT permittivity and Born charges with their ground state (8 atoms, 75 k-points, further k-points of its own for the field's response): 28 s on 4 vCPUs (Intel Xeon).", "phonopy, phonon spectrum and thermal properties from given force constants (8 atoms): 3 s on 4 vCPUs (AMD EPYC).", "phonopy, phonon density of states from given force constants (8 atoms): 2 s on 4 vCPUs (AMD EPYC).", "phonopy, phonon dispersion from given force constants (8 atoms): 2 s on 4 vCPUs (AMD EPYC).", "Together these used 3.1 vCPU-hours."]}}